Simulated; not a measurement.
{"formula": "FeGa2S4", "space_group": "I-42m", "property": "relaxed structure and formation energy", "method": {"name": "r²SCAN", "program": "dft", "known_error": "On compounds other than oxides and halides in our tests, it missed measured formation enthalpies by 0.06 eV per atom and volumes by 1.6% on average. Its competing phases and elements may have used any of our builds. Put on one zero, their energies agreed within 0.13 meV per atom in nine of ten, but about one magnetic run in fifty ended in another state."}, "notes": ["A learned potential took the relaxation's first steps, and DFT finished it. No distortion of lower symmetry was looked for, except any that an order of spins or orbitals brings, so the crystal may be unstable against one.", "The hull is built from a list of measured and predicted phases of these elements, in the same method. Most of those were relaxed by a learned potential and then loosely by DFT, which in a few left the potential's cell as it was.", "In our tests the cohesive energies of 22 transition metals missed by 0.4 eV per atom on average, and a compound carries its elements' errors in proportion.", "Its gap is called direct or indirect in the zone of the magnetic cell, which is twice as large as the crystal's primitive cell and folds its bands.", "r²SCAN can choose the wrong magnetic order, or give one to a crystal that really has none."], "caution": "Some of these results are doubtful; see the notes after them.", "values": {"formation_energy_eV_per_atom": -0.752, "energy_above_hull_meV_per_atom": 0, "cohesive_energy_eV_per_atom": 3.92, "band_gap_eV": 0.82, "gap_is_direct": false, "least_direct_gap_eV": 0.84, "density_g_per_cm3": 3.65, "volume_Å3_per_atom": 21.0, "magnetic_order": "antiferromagnetic", "kind_of_order_is_decided_in_this_method": true, "net_moment_μB_per_formula_unit": 0.0, "dimensions_of_bonding": 3, "is_polar": false, "nearest_neighbours_Å": {"Ga–S": 2.29, "Fe–S": 2.32}, "neighbours": {"Fe": "4 S at 2.32 Å [FeS₄ tetrahedron]", "Ga": "4 S at 2.29 Å [GaS₄ tetrahedron]", "S": "2 Ga at 2.29 Å and 1 Fe at 2.32 Å"}, "shortest_distances_of_other_pairs_Å": {"Ga–Ga": 3.66, "Fe–Ga": 3.77}, "lowest_mixture_of_other_formulas": [{"formula": "Ga2S3", "space_group": "Cc", "share_of_atoms": 0.714, "formation_energy_eV_per_atom": -0.813, "structure_is_from": "the Materials Project"}, {"formula": "FeS", "space_group": "P4/nmm", "share_of_atoms": 0.286, "formation_energy_eV_per_atom": -0.55, "structure_is_from": "the Materials Project"}], "energy_above_that_mixture_meV_per_atom": -15}, "measured": ["Measured on Ga2FeS4 (P-3m1): volume 19.91 Å³/atom (diffraction)."], "structure": {"cell": {"a": 5.178, "c": 10.967}, "sites": [["Fe", "2a", 0, 0, 0], ["Ga", "4d", 0, 0.5, 0.25], ["S", "8i", 0.2437, 0.2437, 0.3759]], "relaxed_in": "r²SCAN", "before_relaxation": {"source": "a calculated one from the Alexandria database", "space_group": "I-42m", "cell": {"a": 5.234, "c": 10.915}, "sites": [["Fe", "2a", 0, 0, 0], ["Ga", "4d", 0, 0.5, 0.25], ["S", "8i", 0.2458, 0.2458, 0.3783]]}}, "notes_on_the_results": {"notes": ["Through its 4 S, Fe shares corners with 8 Ga. Through its 4 S, Ga shares corners with 4 Fe and 4 Ga (Ga–S–Ga 106°).", "The formation energy is relative to ferromagnetic bcc Fe, α-Ga and orthorhombic S₈.", "Another structure of this formula, one from our own calculations in space group P-42m, lies 1 meV per atom below the crystal, which counts as a tie, and has nearly the same volume.", "Another structure of this formula, a measured one (COD 1524268) in space group P-3m1, lies 31 meV per atom above the crystal.", "Without a U, the gap in r²SCAN of a compound with moments on an open d shell can be several times too narrow."]}, "run_times": {"relaxation_and_ground_state": ["The learned potential PET-OMat, first guess at the structure, which DFT may not use (7 atoms): 13 s on 4 vCPUs (AMD EPYC).", "r²SCAN single point, 9 runs: from 5 s (7 atoms, 75 k-points, light settings) to 17 s (14 atoms, 64 k-points, spin-polarised, light settings) on 4 vCPUs (AMD EPYC), summing to 1.7 min.", "r²SCAN single point (14 atoms, 128 k-points, spin-polarised): 19 s on 16 vCPUs (AMD EPYC).", "r²SCAN relaxation (7 atoms, 147 k-points, spin-polarised, 6 steps): 12 s on 4 vCPUs (AMD EPYC).", "r²SCAN single point with band energies, 2 runs (14 atoms, 128 k-points, spin-polarised): 25 s (bands at 37 k-points) and 54 s (bands at 154 k-points) on 16 vCPUs (AMD EPYC).", "Together these used 34 vCPU-minutes."]}}